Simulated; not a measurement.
{"formula": "Na3NpO4", "space_group": "Fmmm", "property": "a calculation that gave no result", "of": {"calculation": "the phonons' Boltzmann equation", "settings": {"functional": "r2SCAN", "temperature": 300, "grain": 100}}, "method": {"name": "the phonons' Boltzmann equation, for the crystal as relaxed in r²SCAN", "program": "dft"}, "notes": ["The remaining notes are on the crystal's structure and ground state.", "A partly filled 5f shell has several states in r²SCAN, and a calculation can end in one that is up to 0.1 eV per atom above the lowest, with another gap and another ranking of the magnetic orders.", "The ground state's moments on neptunium are the spins alone, without the orbital moments that spin–orbit coupling brings. The real moments on neptunium, and their order, may be quite different, or they may vanish.", "r²SCAN puts the filled 5f levels of neptunium too high and the empty ones too low, so the real gap may be much wider than r²SCAN's, as it was by 1.5 to 2 eV in our tests of three dioxides.", "With spin–orbit coupling a gap in r²SCAN is usually too narrow, so it needn't be nearer the real one than the gap without.", "r²SCAN can choose the wrong magnetic order, or give one to a crystal that really has none."], "caution": "The crystal's structure or ground state is in some doubt; see the notes after the results.", "structure": {"cell": {"a": 6.652, "b": 9.512, "c": 13.35}, "sites": [["Na", "8e", 0.25, 0.25, 0], ["Na", "8f", 0.25, 0.25, 0.25], ["Na", "8i", 0, 0, 0.1172], ["Np", "8i", 0, 0, 0.3688], ["O", "8d", 0.25, 0, 0.25], ["O", "8g", 0.2781, 0, 0], ["O", "16m", 0, 0.2071, 0.3724]], "relaxed_in": "r²SCAN", "starting_structure": "a measured one from the Crystallography Open Database"}, "ground_state": {"method": "r²SCAN", "program": "dft", "energy_above_hull_meV_per_atom": 0, "magnetic_order": "antiferromagnetic"}, "notes_on_the_results": {"notes": ["It was stopped before it finished.", "The remaining notes are on the crystal's structure and ground state.", "In its magnetic order, a distortion strains the crystal by up to 0.4%, which is averaged out in the structure that is given.", "The ground state's band edges weren't searched for again with spin–orbit coupling, so its gap with that may be too wide."]}, "run_times": {"this_calculation": ["PBEsol+U single point, 3 runs (32 atoms, spin-polarised): from 23 s (24 k-points) to 84 s (105 k-points) on 16 vCPUs (AMD EPYC), summing to 2.4 min.", "Drawing of randomly displaced supercells: 2 s on 4 vCPUs (AMD EPYC).", "PBEsol+U search for the lowest filling of the orbitals (32 atoms, 8 k-points, spin-polarised, light settings): 3.2 min on 4 vCPUs (AMD EPYC).", "r²SCAN single point, 29 runs (spin-polarised): from 8.6 min (96 atoms, 2×2×2 k-mesh) to 83 min (160 atoms, 9 k-points) on 16 vCPUs (AMD EPYC), summing to 12 h.", "r²SCAN single point, 21 runs (spin-polarised): from 20 min (128 atoms, 4 k-points) to 3.0 h (160 atoms, 9 k-points) on 32 vCPUs, summing to 27 h.", "r²SCAN single point, with its SCF unconverged, 20 runs (spin-polarised): from 13 min (96 atoms, 2×2×2 k-mesh) to 77 min (160 atoms, 9 k-points) on 16 vCPUs (AMD EPYC), summing to 12 h.", "PBEsol+U relaxation (32 atoms, 24 k-points, spin-polarised, 7 steps): 2.4 min on 16 vCPUs (AMD EPYC).", "PBEsol+U single point with band energies, 2 runs (32 atoms, 105 k-points, spin-polarised): 95 s (bands at 118 k-points) and 97 s (bands at 83 k-points) on 16 vCPUs (AMD EPYC).", "PBEsol+U DFPT permittivity and Born charges with their ground state (32 atoms, 40 k-points, 160-point k-mesh for the field's response in a reduced basis, spin-polarised): 12 min on 32 vCPUs (AMD EPYC).", "r²SCAN single point, out of memory (160 atoms, 6 k-points, spin-polarised): 2 s on 32 vCPUs (AMD EPYC).", "Together these used 1253 vCPU-hours."]}}